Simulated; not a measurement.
{"formula": "Ca2Pd3Sn", "space_group": "R-3m", "property": "Bader charges", "method": {"name": "r²SCAN, with Bader's analysis of the density", "program": "our DFT code", "known_error": "In our tests on over 100 crystals, our DFT code's and VASP's mean charges of an element differed by 0.01 e in the median, and by about 0.3 e at most, in perchlorates, where our DFT code's match a calculation with all the electrons."}, "notes": ["A Bader charge is not an oxidation state: in a salt it's usually smaller, and in an alloy it also counts how the atoms share the space.", "Our own script averages the atoms' charges, and gives any maximum of the density on a bond between two like atoms of a non-metal or metalloid to those atoms.", "Electrons between the atoms, as in an electride, count as an atom's unless the density has a maximum there.", "The values leave out spin–orbit coupling."], "structure": {"cell": {"a": 5.725, "c": 12.854}, "sites": [["Ca", "6c", 0, 0, 0.3725], ["Pd", "9d", 0.5, 0, 0.5], ["Sn", "3a", 0, 0, 0]], "relaxed_in": "r²SCAN", "starting_structure": "a calculated one from the Open Quantum Materials Database"}, "values": {"mean_charges_e": {"Ca": 1.37, "Pd": -0.87, "Sn": -0.12}, "mean_basin_volumes_Å3": {"Ca": 14.1, "Pd": 23.4, "Sn": 23.1}}, "ground_state": {"method": "r²SCAN", "program": "our DFT code", "energy_above_hull_meV_per_atom": 0, "magnetic_order": "none"}, "run_times": {"this_property": ["Our DFT code, r²SCAN single point with Bader charges (6 atoms, 9×9×9 k-mesh): 21 s on 4 vCPUs (AMD EPYC)."]}}